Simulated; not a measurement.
{"formula": "Y(ClO4)3", "space_group": "P6_3/m", "property": "orbital make-up of the electronic states", "method": {"name": "r²SCAN, with Löwdin's projections of the states", "program": "our DFT code", "known_error": "In our tests on 61 crystals, our DFT code and VASP agreed within 0.05 eV on a centre and 1 point on a share nine times in ten, but another choice of orbitals often changes a share by 10 to 60% of itself, and typically moves a centre by 0.1 eV, or by 0.3 for an early metal's d and 0.7 for a metal's p."}, "notes": ["Our DFT code projects the states on free atoms' orbitals, made orthogonal by Löwdin's method, and our own script averages over energy, so counts and shares are approximate.", "A shell's centre is the mean energy of the middle 80% of its filled states, over all its element's atoms, and its marks are the means around their 10% and 90% points. Its count includes its share of the bonds, so a formally empty shell has one too.", "What a shell has below the lowest energy that is counted, as in the 2s bands of N, O and F, is left out, so its count can be short.", "Energies are from the valence-band top, and states are counted down to −12 eV. A shell may have gaps between its marks, so its centre is a mean and needn't be a level. Weight in a distant band can pull a mark far out, and the centre too.", "The shares of the highest filled and the lowest empty state are means over any states that are degenerate with them. Those within 0.3 eV can differ, since a flatter band nearby can outweigh that state.", "The rest of the states lies in shells that aren't named, such as most elements' outer s, or in no orbital, as between the atoms. Most metals' empty p shells aren't projected on, so their neighbours' counts and shares take in part of that weight.", "The d shell of Y is wide enough to take in part of the neighbours' states, so its weight in the filled states can be too high.", "The remaining notes are on the crystal's structure and ground state.", "The gap in r²SCAN is typically 20 to 30% too narrow, by our tests."], "structure": {"cell": {"a": 9.485, "c": 5.561}, "sites": [["Y", "2c", "1/3", "2/3", 0.25], ["Cl", "6h", 0.3936, 0.0941, 0.25], ["O", "6h", 0.0811, 0.3839, 0.25], ["O", "6h", 0.2894, 0.16, 0.25], ["O", "12i", 0.1467, 0.6468, 0.5395]], "relaxed_in": "r²SCAN", "starting_structure": "a calculated one from the Materials Cloud three-dimensional crystals database, as copied in the data set Massive Atomic Diversity"}, "values": {"filled_shells": {"Y 4d": {"electrons_per_atom": 1.1, "centre_eV": -5.25, "lower_mark_eV": -10.1, "upper_mark_eV": -0.7}, "Cl 3p": {"electrons_per_atom": 1.4, "centre_eV": -7.32, "lower_mark_eV": -8.0, "upper_mark_eV": -4.8}, "O 2p": {"electrons_per_atom": 4.7, "centre_eV": -2.7, "lower_mark_eV": -7.6, "upper_mark_eV": -0.2}}, "shares_within_0.3_eV_of_the_valence_band_top_percent": {"O 2p": 99, "the rest": 1}, "shares_within_0.3_eV_of_the_conduction_band_bottom_percent": {"Y 4d": 62, "O 2p": 12, "Cl 3p": 7, "the rest": 19}, "shares_of_the_highest_filled_state_percent": {"O 2p": 99, "the rest": 1}, "shares_of_the_lowest_empty_state_percent": {"Y 4d": 62, "O 2p": 12, "Cl 3p": 6, "the rest": 20}}, "ground_state": {"method": "r²SCAN", "program": "our DFT code", "energy_above_hull_meV_per_atom": 104, "magnetic_order": "none"}, "run_times": {"this_property": ["Our DFT code, r²SCAN single point with density of states (32 atoms, 45 k-points, 490-point k-mesh for the density of states): 28 s on 16 vCPUs (AMD EPYC)."]}}